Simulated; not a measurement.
{"formula": "Th2O(PO4)2", "space_group": "Cmce", "property": "Seebeck coefficient against doping and temperature", "of": {"carriers": "holes"}, "method": {"name": "Boltzmann equation at a constant relaxation time, on r²SCAN's bands with spin–orbit coupling", "program": "The DFT code and BoltzTraP2 26.3.1", "known_error": "In our only tests with gaps over 1 eV in r²SCAN, on three oxides and TiCoSb, whose gaps reach 2.2 eV, it fell short of all 14 measured coefficients, typically by a third. Our checks add no k-points between the lines that a note describes, so a value can occasionally be off by several times what they show, above all where many bands cross near an edge, as in a supercell."}, "notes": ["Each mass is that of one parabolic band with as many holes and the same conductivity or Seebeck coefficient.", "The values without an axis are for grains of all orientations side by side.", "While one sign of carrier conducts, the coefficient depends on how the relaxation time changes with energy, and not on its length. The second set of values has scattering in proportion to the density of states, which in doped crystals missed measurements by more, nearly always falling short, and sometimes had the wrong sign.", "Doping only moves the Fermi level in the static crystal's bands, which is crude at 10²¹ per cm³. Phonon drag and polarons are left out, and whether the crystal can be so doped or so heated isn't calculated.", "The remaining notes are on the crystal's structure and ground state.", "The gap in r²SCAN is typically 20 to 30% too narrow, by our tests."], "caution": "Some of these results are doubtful; see the notes after them.", "structure": {"cell": {"a": 7.219, "b": 9.266, "c": 12.915}, "sites": [["Th", "8f", 0, 0.2072, 0.0725], ["P", "8f", 0, 0.1104, 0.3595], ["O", "4a", 0, 0, 0], ["O", "8f", 0, 0.0519, 0.6236], ["O", "8f", 0, 0.1462, 0.2448], ["O", "16g", 0.167, 0.1822, 0.416]], "relaxed_in": "r²SCAN", "starting_structure": "a calculated one from the Materials Project"}, "values": {"net_doping_per_cm3": [1e+18, 1e+19, 1e+20, 1e+21], "seebeck_coefficient_microvolt_per_K": {"300 K": [629, 431, 240, 92], "600 K": [732, 534, 337, 155], "900 K": [783, 585, 387, 195]}, "seebeck_coefficient_with_scattering_by_density_of_states_microvolt_per_K": {"300 K": [556, 358, 167, 24], "600 K": [659, 461, 265, 88], "900 K": [722, 523, 326, 138]}, "seebeck_coefficient_by_axis_microvolt_per_K": {"a": {"300 K": [609, 412, 223, 91], "600 K": [743, 545, 350, 183], "900 K": [823, 624, 428, 244]}, "b": {"300 K": [645, 447, 256, 92], "600 K": [727, 529, 331, 139], "900 K": [767, 569, 371, 174]}, "c": {"300 K": [611, 413, 221, null], "600 K": [736, 538, 344, 174], "900 K": [793, 595, 397, 207]}}, "conductivity_over_relaxation_time_1e18_per_ohm_m_s": {"300 K": [0.0081, 0.08, 0.76, 5.1], "600 K": [0.0048, 0.048, 0.47, 3.8], "900 K": [0.0033, 0.033, 0.33, 2.9]}, "conductivity_over_relaxation_time_by_axis_1e18_per_ohm_m_s": {"a": {"300 K": [0.0033, 0.033, 0.29, 1.8], "600 K": [0.0018, 0.018, 0.18, 1.5], "900 K": [0.0014, 0.014, 0.14, 1.3]}, "b": {"300 K": [0.013, 0.13, 1.3, 9.7], "600 K": [0.0082, 0.082, 0.8, 6.5], "900 K": [0.0054, 0.054, 0.53, 4.5]}, "c": {"300 K": [0.0079, 0.079, 0.73, null], "600 K": [0.0044, 0.044, 0.43, 3.5], "900 K": [0.0032, 0.032, 0.31, 2.8]}}, "fermi_level_below_the_valence_band_top_eV": {"300 K": [-0.13, -0.07, 0.0, 0.09], "600 K": [-0.33, -0.21, -0.09, 0.05], "900 K": [-0.55, -0.37, -0.19, 0.0]}, "conductivity_mass_in_electron_masses": {"300 K": [3.5, 3.5, 3.7, 5.5], "600 K": [5.8, 5.8, 6.0, 7.4], "900 K": [8.4, 8.5, 8.6, 9.8]}, "seebeck_mass_in_electron_masses": {"300 K": [2.9, 2.9, 2.9, 3.2], "600 K": [3.2, 3.2, 3.2, 3.2], "900 K": [3.1, 3.1, 3.1, 3.1]}, "highest_power_factor_over_relaxation_time_1e10_W_per_m_K2_s": {"300 K": 5.2, "600 K": 9.3, "900 K": 11}, "doping_at_that_power_factor_per_cm3": {"300 K": 3e+20, "600 K": 7e+20, "900 K": 1e+21}, "seebeck_coefficient_at_that_power_factor_microvolt_per_K": {"300 K": 159, "600 K": 178, "900 K": 195}, "gap_of_these_bands_eV": 5.66}, "ground_state": {"method": "r²SCAN", "program": "dft", "energy_above_hull_meV_per_atom": 9, "magnetic_order": "none"}, "notes_on_the_results": {"notes": ["The bands have a gap of 5.66 eV, against a gap of 5.76 eV without spin–orbit coupling. r²SCAN puts empty f bands too low and filled ones too high, so these results would be unreliable if the narrow f bands of Th lay near a band edge, which this calculation doesn't tell.", "The sums count the calculated bands' states within 1.2 eV of the band edges, with BoltzTraP2's limit on the Fermi function's argument (fd._FD_XMAX) set to 60. For the second set, our script finds the mean squared velocity at each energy in bins of 0.005 meV, on up to eight randomly shifted k-meshes.", "BoltzTraP2 interpolated the bands from 216 k-points that symmetry leaves distinct, and misses further points near the edges by about 1 meV. The crystal's lattice planes lie up to 12.9 Å apart, so each k-point near a band edge was put on a line of 16 across the zone, at right angles to those planes. As a check, the sums were repeated with lines of half as many, and with a Fourier series that is smoother from one line to the next, each time with other random shifts. That changes the given tables of Seebeck coefficients and conductivities by 5% or less, with a coefficient's size taken as at least 86 μV/K and at most 500. Any that it changes by over 5%, or doesn't give, is null, as is an axis's coefficient wherever its conductivity is. So is any mass or power factor that rests on one, or itself changes by over 10%, or whose best doping isn't settled.", "The highest power factor is sought among the dopings of 10¹⁷ to 10²¹ per cm³ that give the coefficient the carriers' own sign, and leave the Fermi level within 0.5 eV of the gap. At 900 K it is still rising at one of those limits."]}, "run_times": {"this_property": ["r²SCAN+SOC single point with band energies, 2 runs (26 atoms, 24 k-points): 40 s (bands at 27 k-points) and 64 s (bands at 47 k-points) on 16 vCPUs (Intel Xeon).", "r²SCAN+SOC single point with band energies (26 atoms, 24 k-points, bands at 180 k-points): 2.5 min on 16 vCPUs (Intel Xeon).", "BoltzTraP2, band interpolation and Boltzmann transport, 3 runs (26 atoms, 40 bands): from 37 s (120 irreducible k-points) to 47 s (216 irreducible k-points) on 4 vCPUs (AMD EPYC), summing to 2.1 min.", "Together these used 76 vCPU-minutes."]}}